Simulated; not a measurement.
{"what": "Decomposition of Al(N(CH3)2)F2 in the gas", "formula": "AlC2H6NF2", "about": "The first step by which one uncharged molecule falls into two, in the gas, which competes with atomic layer deposition. Routes of several steps, chains of radicals, reactions between molecules and those on surfaces weren't searched, and any of them can be far faster. The molecule is a precursor, a co-reactant or a possible by-product of a cycle that deposits a conductor, and may never have been made. Formulas show which atoms are joined, and no multiple bonds.", "method": {"program": "The DFT code, in Gaussian basis sets, with all electrons and scalar relativity (X2C), but for the values that are marked as in plane waves.", "search": "The learned potential OrbMol-v2 searched each species' shapes, conformers and spins. It also ranked the breaking of every bond outside a ring, and the usual eliminations, in which an atom or group moves through a ring of up to six to another that then leaves. It sought the saddles of up to six with low products. DFT followed the loss of each ligand from a metal, and what the potential found likeliest of the rest. Retro-ene steps, those that break two bonds of a ring, and most within one alkyl group weren't searched.", "structures": "The lowest few forms of each low spin, and the saddles, were relaxed in PBE0-D3(BJ), which also gave the harmonic vibrations. That used x2c-TZVPPall on C and H, and the energies' basis on other atoms.", "energies": "Single points on those structures, each with a search for lower electronic states, in x2c-TZVPPall (quadruple zeta from K on) with added diffuse functions, and with no counterpoise correction. Open shells are unrestricted, and so is a singlet where that lowers it. Each species has the spin that is lowest in ωB97M-V, which is the main method, and a saddle has the molecule's. ωB97M(2) is a double hybrid, which can fail badly for a partly filled d shell.", "CCSD(T)": "On restricted Hartree–Fock orbitals, in x2c-TZVPPall, plus MP2's change on going to x2c-QZVPPall with added diffuse functions. Hf to Hg instead have cc-pwCVTZ-PP and cc-pwCVQZ-PP, with core potentials. The valence is correlated, with any shells just under it. It isn't extrapolated to a complete basis.", "plane_waves": "Four functionals that are used on metals' surfaces are shown for comparison, and enter no rate. They are PAW single points on the same structures and spins, with 10 Å or more between periodic images, and cutoffs centred on 510 or 570 eV. RPBE has no dispersion, and optB88-vdW is close kin to rev-vdW-DF2, so their agreement shows little.", "thermal_terms": "An ideal gas of rigid rotors with unscaled harmonic vibrations, in one conformer. The entropy of modes under about 100 cm⁻¹ is damped by Grimme's formula. All the methods share these terms, and the spin–orbit shift.", "charges_and_bond_orders": "Intrinsic charges come from the DFT code's own form of intrinsic atomic orbitals, and bond orders are Wiberg–Mayer indices in similar orbitals.", "rates": "A channel with a saddle has transition-state theory's rate, with no tunnelling. One without is a rough ceiling, as no path was calculated: the equilibrium constant, times the rate at which its products would rejoin at every collision of hard spheres 5 Å across. That ceiling and kT/h cap every channel. A barrier to rejoining, a change of spin or the need to line up can make the real rate lower by powers of ten. Each is then slowed to 100 Pa of N2 by Lindemann and Hinshelwood's formula, with strong collisions and harmonic states. They're forward rates alone, and an error of 10 kJ/mol changes one 8-fold at 300 °C. The shared entropies' error can be tenfold too, and isn't in the spread."}, "check_against_measurements": "A check on 9 measured activation energies (of β-hydride elimination from alkyls of B, Al and Ga, and of the decay of SiH4, Si2H6 and GeH4) missed its marks, as only 5 gave a saddle in PBE0. With ωB97M-V added for such saddles, 9 of the same cases give one, and ωB97M-V is off by a mean of 10 kJ/mol (6.3%), and most on Si2H6, whose saddle lies under its products. Its changes between like molecules are 83% off, and too few are clear for a verdict. On 36 measured main-group bond enthalpies (nearly all to H, halogens or alkyls, and none of them to Ga or In), ωB97M-V is off by a mean of 10 kJ/mol (3.1%), and passes the marks that were set beforehand. Those had too few cases like this molecule's fastest channel to check it. Against 5 measured rates of silanes' and aluminium alkyls' eliminations at high pressure, the rates were off by a mean factor of 18.1 in ωB97M-V, 19.8 in PBE0-D3(BJ) and 86.0 in r²SCAN-D4. As free-energy barriers, in ωB97M-V, 8 differences between them of over 0.2 eV (0.68 on average) were 29% off, and 100% had the right sign. So ωB97M-V missed our pass mark (tenfold, with differences under 50% off and 85% right in sign). No transition metal's rate was checked, nor the slowing at low pressure.", "searched": {"starts_of_the_molecule": 28, "channels_ranked_by_the_learned_potential": 8, "saddles_sought": 2, "saddles_that_it_found": 1}, "channels": [{"reaction": "Al(N(CH3)2)F2 → AlHF2 + CH3NCH2", "how": "H moves from C to Al through a ring of 4 atoms, and the bond between that Al and N breaks", "products_less_the_molecule": {"enthalpy_at_298_K_kJ_per_mol": {"ωB97M-V": 175.6, "PBE0-D3(BJ)": 185.5, "r²SCAN-D4": 182.8, "ωB97M(2)": 175.1, "CCSD(T)": 173.6}, "agreement": "They agree on its sign, and span 12 kJ/mol, or 7% of ωB97M-V's.", "the_same_in_plane_waves": {"rev-vdW-DF2": 162.8, "r²SCAN+rVV10": 184.4, "optB88-vdW": 162.6, "RPBE": 138.1}, "PBE0-D3(BJ)_entropy_at_298_K_and_1_bar_J_per_mol_K": 167}, "saddle": {"notes": "It's the lowest of 16 tries with the learned potential, refined in PBE0-D3(BJ). It was followed downhill to both sides in PBE0-D3(BJ). In ωB97M-V's enthalpy it lies below the separate products.", "over_the_molecule": {"enthalpy_at_298_K_kJ_per_mol": {"ωB97M-V": 163.9, "PBE0-D3(BJ)": 157.2, "r²SCAN-D4": 145.2, "ωB97M(2)": 167.8, "CCSD(T)": 166.6}, "agreement": "They agree on its sign, and span 23 kJ/mol, or 14% of ωB97M-V's.", "the_same_in_plane_waves": {"rev-vdW-DF2": 141.3, "r²SCAN+rVV10": 143.5, "optB88-vdW": 141.5, "RPBE": 142.5}, "PBE0-D3(BJ)_entropy_at_298_K_and_1_bar_J_per_mol_K": 2}, "in_PBE0-D3(BJ)": {"imaginary_wavenumber_cm⁻¹": 585, "breaking": [{"bond": "C–H", "length_Å": 1.748, "PBE0_order": 0.29}, {"bond": "Al–N", "length_Å": 1.922, "PBE0_order": 0.45}], "forming": [{"bond": "Al–H", "length_Å": 1.701, "PBE0_order": 0.45}], "atoms_Å": "Al 0.000 0.000 0.000; C -0.474 -2.155 0.120; H 0.270 -1.084 1.283; H -1.417 -1.977 0.630; H 0.063 -3.056 0.422; N -0.281 -1.581 -1.056; C 0.848 -2.053 -1.842; H 1.775 -1.532 -1.577; H 0.650 -1.857 -2.894; H 0.996 -3.128 -1.710; F -1.353 0.895 0.290; F 1.407 0.712 -0.486"}}, "forward_rate_at_300_°C": {"log10_per_s_in_100_Pa_of_N2": {"ωB97M-V": -1.8, "PBE0-D3(BJ)": -1.2, "r²SCAN-D4": -0.2, "ωB97M(2)": -2.2, "CCSD(T)": -2.1}, "in_ωB97M-V": {"at_high_pressure": {"log10_per_s": -1.8, "Arrhenius_energy_kJ_per_mol": 168, "log10_of_the_prefactor_per_s": 13.5}, "log10_of_the_share_of_10_Pa_of_this_reactant_that_this_step_alone_would_split_at_equilibrium": -1.6}}}, {"reaction": "Al(N(CH3)2)F2 → Al(CH3N)F2 + CH3", "how": "a covalent bond breaks", "products_less_the_molecule": {"enthalpy_at_298_K_kJ_per_mol": {"ωB97M-V": 373.5, "PBE0-D3(BJ)": 364.0, "r²SCAN-D4": 337.1, "ωB97M(2)": 382.0, "CCSD(T)": 374.0}, "agreement": "They agree on its sign, and span 45 kJ/mol, or 12% of ωB97M-V's.", "the_same_in_plane_waves": {"rev-vdW-DF2": 368.2, "r²SCAN+rVV10": 339.4, "optB88-vdW": 359.3, "RPBE": 327.6}, "PBE0-D3(BJ)_entropy_at_298_K_and_1_bar_J_per_mol_K": 184}, "ceiling_on_the_forward_rate_at_300_°C": {"log10_per_s_in_100_Pa_of_N2": {"ωB97M-V": -14.5, "PBE0-D3(BJ)": -13.6, "r²SCAN-D4": -11.2, "ωB97M(2)": -15.3, "CCSD(T)": -14.5}, "in_ωB97M-V": {"at_high_pressure": {"log10_per_s": -14.5, "Arrhenius_energy_kJ_per_mol": 371, "log10_of_the_prefactor_per_s": 19.3}, "log10_of_the_share_of_10_Pa_of_this_reactant_that_this_step_alone_would_split_at_equilibrium": -10.2}}}, {"reaction": "Al(N(CH3)2)F2 → AlF2 + N(CH3)2", "how": "a ligand leaves the metal", "products_less_the_molecule": {"enthalpy_at_298_K_kJ_per_mol": {"ωB97M-V": 395.3, "PBE0-D3(BJ)": 368.7, "r²SCAN-D4": 360.4, "ωB97M(2)": 389.3, "CCSD(T)": 394.7}, "agreement": "They agree on its sign, and span 35 kJ/mol, or 9% of ωB97M-V's.", "the_same_in_plane_waves": {"rev-vdW-DF2": 359.8, "r²SCAN+rVV10": 360.5, "optB88-vdW": 360.6, "RPBE": 326.6}, "PBE0-D3(BJ)_entropy_at_298_K_and_1_bar_J_per_mol_K": 187}, "ceiling_on_the_forward_rate_at_300_°C": {"log10_per_s_in_100_Pa_of_N2": {"ωB97M-V": -16.4, "PBE0-D3(BJ)": -14.0, "r²SCAN-D4": -13.3, "ωB97M(2)": -15.9, "CCSD(T)": -16.4}, "in_ωB97M-V": {"at_high_pressure": {"log10_per_s": -16.4, "Arrhenius_energy_kJ_per_mol": 392, "log10_of_the_prefactor_per_s": 19.3}, "log10_of_the_share_of_10_Pa_of_this_reactant_that_this_step_alone_would_split_at_equilibrium": -11.1}}}, {"reaction": "Al(N(CH3)2)F2 → Al(N(CH3)2)F + F", "how": "a ligand leaves the metal", "products_less_the_molecule": {"enthalpy_at_298_K_kJ_per_mol": {"ωB97M-V": 660.9, "PBE0-D3(BJ)": 629.1, "r²SCAN-D4": 640.5, "ωB97M(2)": 648.6, "CCSD(T)": 658.3}, "agreement": "They agree on its sign, and span 32 kJ/mol, or 5% of ωB97M-V's.", "the_same_in_plane_waves": {"rev-vdW-DF2": 655.0, "r²SCAN+rVV10": 645.9, "optB88-vdW": 653.0, "RPBE": 618.5}, "spin–orbit_shift_within_those_kJ_per_mol (only degenerate radicals' and atoms' first-order lowering)": -1.7, "PBE0-D3(BJ)_entropy_at_298_K_and_1_bar_J_per_mol_K": 146}, "ceiling_on_the_forward_rate_at_300_°C": {"log10_per_s_in_100_Pa_of_N2": {"ωB97M-V": -42.6, "PBE0-D3(BJ)": -39.7, "r²SCAN-D4": -40.7, "ωB97M(2)": -41.5, "CCSD(T)": -42.3}, "in_ωB97M-V": {"at_high_pressure": {"log10_per_s": -42.6, "Arrhenius_energy_kJ_per_mol": 660, "log10_of_the_prefactor_per_s": 17.6}, "log10_of_the_share_of_10_Pa_of_this_reactant_that_this_step_alone_would_split_at_equilibrium": -24.3}}}, {"reaction": "Al(N(CH3)2)F2 → Al(CH3NCH2)F + HF", "how": "an elimination", "products_less_the_molecule": {"enthalpy_at_298_K_kJ_per_mol": {"ωB97M-V": 355.5, "PBE0-D3(BJ)": 361.6, "r²SCAN-D4": 383.5, "ωB97M(2)": 357.0, "CCSD(T)": 363.0}, "agreement": "They agree on its sign, and span 28 kJ/mol, or 8% of ωB97M-V's.", "the_same_in_plane_waves": {"rev-vdW-DF2": 344.5, "r²SCAN+rVV10": 388.6, "optB88-vdW": 350.9, "RPBE": 323.9}, "PBE0-D3(BJ)_entropy_at_298_K_and_1_bar_J_per_mol_K": 160}, "saddle": "In 48 tries the learned potential found no saddle that joins these, which doesn't show that there is none. It has no rate."}], "these_channels_together": {"conditions": "10 Pa of the vapour in 100 Pa of N2. In ωB97M-V at 300 °C the fastest is Al(N(CH3)2)F2 → AlHF2 + CH3NCH2, which has the rate of its saddle. It's for single molecules, with no oligomer counted.", "fastest_of_them_at_300_°C": "the same in every method", "log10_of_the_forward_rate_per_s": {"100 °C": {"ωB97M-V": -10.0, "PBE0-D3(BJ)": -9.0, "r²SCAN-D4": -7.5, "ωB97M(2)": -10.5, "CCSD(T)": -10.4}, "200 °C": {"ωB97M-V": -5.0, "PBE0-D3(BJ)": -4.3, "r²SCAN-D4": -3.0, "ωB97M(2)": -5.5, "CCSD(T)": -5.3}, "300 °C": {"ωB97M-V": -1.8, "PBE0-D3(BJ)": -1.2, "r²SCAN-D4": -0.2, "ωB97M(2)": -2.2, "CCSD(T)": -2.1}, "400 °C": {"ωB97M-V": 0.5, "PBE0-D3(BJ)": 1.0, "r²SCAN-D4": 1.8, "ωB97M(2)": 0.2, "CCSD(T)": 0.3}}, "spread_across_methods_in_powers_of_ten": {"100 °C": 3.1, "200 °C": 2.4, "300 °C": 2.0, "400 °C": 1.7}, "°C_at_which_the_forward_rate_reaches_0.01_per_s": {"ωB97M-V": 295, "PBE0-D3(BJ)": 270, "r²SCAN-D4": 230, "ωB97M(2)": 305, "CCSD(T)": 300}, "°C_at_which_Al(N(CH3)2)F2 → AlHF2 + CH3NCH2_alone_would_split_1%_of_10_Pa_of_its_reactant_at_equilibrium": {"ωB97M-V": 275, "PBE0-D3(BJ)": 305, "r²SCAN-D4": 295, "ωB97M(2)": 270, "CCSD(T)": 265}}, "species": [{"species": "Al(N(CH3)2)F2", "spin_in_ωB97M-V": "singlet", "in_PBE0-D3(BJ)": {"ligands": [{"ligand": "N(CH3)2", "count": 1, "distances_Å": {"Al–N": [1.748]}, "summed_bond_order": 0.89, "intrinsic_charge_e": -0.38}, {"ligand": "F", "count": 2, "distances_Å": {"Al–F": [1.642]}, "summed_bond_order": 0.66, "intrinsic_charge_e": -0.61}], "centre's_charge_e": {"intrinsic": 1.59, "Bader": 2.52}, "dipole_moment_D": 2.4, "highest_filled_level_eV": -6.84, "orbital_gap_eV": 5.92, "zero_point_energy_kJ_per_mol": 230.7, "entropy_at_298_K_J_per_mol_K": 358, "atoms_Å": "Al 0.000 0.000 0.000; C -0.038 -2.612 1.055; H 0.787 -3.043 1.636; H -0.713 -2.113 1.751; H -0.584 -3.445 0.593; N 0.451 -1.688 0.056; C 1.353 -2.305 -0.889; H 2.234 -2.723 -0.384; H 1.702 -1.580 -1.626; H 0.864 -3.126 -1.429; F -1.029 0.628 1.115; F 0.601 0.987 -1.167"}}, {"species": "AlF2", "spin_in_ωB97M-V": "doublet", "in_PBE0-D3(BJ)": {"ligands": [{"ligand": "F", "count": 2, "distances_Å": {"Al–F": [1.647]}, "summed_bond_order": 0.69, "intrinsic_charge_e": -0.61}], "centre's_charge_e": {"intrinsic": 1.21, "Bader": 1.78}, "atoms_Å": "Al 0.000 0.000 0.000; F -1.109 0.562 1.080; F 0.686 1.032 -1.085"}}, {"species": "N(CH3)2", "spin_in_ωB97M-V": "doublet", "in_PBE0-D3(BJ)": {"bond_lengths_Å": {"C–H": [1.09, 1.1], "C–N": [1.43]}, "atoms_Å": "C 0.000 0.000 0.000; H 0.303 0.885 -0.580; H 0.842 -0.690 0.051; H -0.813 -0.475 -0.570; N -0.434 0.366 1.310; C -1.540 1.269 1.267; H -2.394 0.826 0.733; H -1.858 1.538 2.274; H -1.280 2.189 0.720"}}, {"species": "Al(N(CH3)2)F", "spin_in_ωB97M-V": "doublet", "in_PBE0-D3(BJ)": {"ligands": [{"ligand": "N(CH3)2", "count": 1, "distances_Å": {"Al–N": [1.772]}, "summed_bond_order": 0.95, "intrinsic_charge_e": -0.36}, {"ligand": "F", "count": 1, "distances_Å": {"Al–F": [1.661]}, "summed_bond_order": 0.66, "intrinsic_charge_e": -0.61}], "centre's_charge_e": {"intrinsic": 0.98, "Bader": 1.68}, "atoms_Å": "Al 0.000 0.000 0.000; C -0.390 1.895 -2.071; H -0.743 1.632 -3.077; H 0.699 1.819 -2.066; H -0.657 2.945 -1.893; N -0.969 1.029 -1.069; C -2.409 1.093 -1.035; H -2.848 0.796 -1.996; H -2.761 2.109 -0.813; H -2.810 0.428 -0.267; F 1.649 0.062 -0.182"}}, {"species": "F", "spin_in_ωB97M-V": "doublet"}, {"species": "Al(CH3N)F2", "spin_in_ωB97M-V": "doublet", "in_PBE0-D3(BJ)": {"ligands": [{"ligand": "CH3N", "count": 1, "distances_Å": {"Al–N": [1.721]}, "summed_bond_order": 0.96, "intrinsic_charge_e": -0.38}, {"ligand": "F", "count": 2, "distances_Å": {"Al–F": [1.639]}, "summed_bond_order": 0.65, "intrinsic_charge_e": -0.61}], "centre's_charge_e": {"intrinsic": 1.59, "Bader": 2.54}, "atoms_Å": "Al 0.000 0.000 0.000; C 0.918 -2.078 -2.122; H 1.883 -1.712 -2.512; H 0.255 -2.162 -2.993; H 1.121 -3.075 -1.710; N 0.476 -1.165 -1.174; F -1.396 -0.175 0.841; F 0.932 1.314 0.301"}}, {"species": "CH3", "spin_in_ωB97M-V": "doublet", "in_PBE0-D3(BJ)": {"bond_lengths_Å": {"C–H": [1.08]}, "atoms_Å": "C 0.000 0.000 0.000; H 0.208 0.568 0.894; H -0.318 -1.029 0.076; H 0.110 0.460 -0.970"}}, {"species": "AlHF2", "spin_in_ωB97M-V": "singlet", "in_PBE0-D3(BJ)": {"ligands": [{"ligand": "F", "count": 2, "distances_Å": {"Al–F": [1.639]}, "summed_bond_order": 0.66, "intrinsic_charge_e": -0.61}, {"ligand": "H", "count": 1, "distances_Å": {"Al–H": [1.557]}, "summed_bond_order": 0.89, "intrinsic_charge_e": -0.25}], "centre's_charge_e": {"intrinsic": 1.47, "Bader": 2.44}, "atoms_Å": "Al 0.000 0.000 0.000; F 1.077 0.191 1.221; F 0.573 -0.047 -1.535; H -1.524 -0.134 0.290"}}, {"species": "CH3NCH2", "spin_in_ωB97M-V": "singlet", "in_PBE0-D3(BJ)": {"bond_lengths_Å": {"C–H": [1.09, 1.1], "C–N": [1.26, 1.44]}, "atoms_Å": "C 0.000 0.000 0.000; H 0.490 0.944 -0.275; H -1.029 0.052 0.350; N 0.572 -1.117 -0.072; C 1.933 -1.149 -0.540; H 2.561 -1.608 0.227; H 1.991 -1.792 -1.421; H 2.336 -0.158 -0.790"}}, {"species": "Al(CH3NCH2)F", "spin_in_ωB97M-V": "singlet", "in_PBE0-D3(BJ)": {"ligands": [{"ligand": "CH3NCH2", "count": 1, "distances_Å": {"Al–N": [2.274]}, "summed_bond_order": 0.36, "intrinsic_charge_e": 0.19}, {"ligand": "F", "count": 1, "distances_Å": {"Al–F": [1.702]}, "summed_bond_order": 0.62, "intrinsic_charge_e": -0.64}], "centre's_charge_e": {"intrinsic": 0.45, "Bader": 0.94}, "atoms_Å": "Al 0.000 0.000 0.000; C -1.174 2.200 -1.838; H -1.878 2.890 -2.312; H -0.133 2.188 -2.152; N -1.529 1.405 -0.927; C -2.896 1.375 -0.469; H -3.293 0.367 -0.606; H -3.530 2.095 -0.992; H -2.914 1.579 0.603; F 1.132 0.700 -1.061"}}, {"species": "HF", "spin_in_ωB97M-V": "singlet", "in_PBE0-D3(BJ)": {"bond_lengths_Å": {"F–H": [0.92]}, "atoms_Å": "F 0.000 0.000 0.000; H -0.915 -0.015 -0.076"}}], "relaxed_again_in_plane_waves": {"method": "From the same search, relaxed in rev-vdW-DF2 with the spin held, and with vibrations by finite differences. Its entropy is harmonic, at 1 bar, with softer modes raised to 50 cm⁻¹.", "species": [{"species": "Al(N(CH3)2)F2", "in_rev-vdW-DF2": {"spin": "singlet", "entropy_at_298_K_J_per_mol_K": 364, "wavenumbers_cm⁻¹_(imaginary_as_negative)": "82 115 163 217 234 240 286 298 349 580 798 894 1001 1059 1085 1132 1160 1281 1404 1428 1430 1438 1456 1476 2880 2884 2911 2921 3011 3011"}}]}, "run_times": ["search over shapes, conformers and spins, with the learned potential OrbMol-v2, 10 runs (2 to 12 atoms): 10 to 57 s each on 4 vCPUs (AMD EPYC, Intel Xeon).", "rev-vdW-DF2 relaxations and vibrations in plane waves, in the DFT code (12 atoms): 612 s on 8 vCPUs (AMD EPYC).", "single points in four functionals in plane waves, in the DFT code, 13 runs (1 to 12 atoms): 51 to 200 s each on 8 vCPUs (AMD EPYC).", "PBE0-D3(BJ) relaxations and vibrations, in the DFT code, 11 runs (1 to 12 atoms): 5 to 309 s each on 4 vCPUs (AMD EPYC).", "single points in four functionals, with PBE0's charges and bond orders, in the DFT code, 12 runs (1 to 12 atoms): 7 to 99 s each on 4 vCPUs (AMD EPYC).", "survey of the ways to fall apart, with the learned potential OrbMol-v2 (12 atoms): 33 s on 4 vCPUs (AMD EPYC).", "CCSD(T) in a triple-zeta basis, and MP2 in a quadruple-zeta one, in the DFT code, 2 runs (12 atoms): 28 to 43 s each on 16 vCPUs (AMD EPYC).", "CCSD(T) in a triple-zeta basis, and MP2 in a quadruple-zeta one, in the DFT code, 5 runs (1 to 4 atoms): 3 to 10 s each on 4 vCPUs (AMD EPYC).", "CCSD(T) in a triple-zeta basis, and MP2 in a quadruple-zeta one, in the DFT code, 5 runs (8 to 11 atoms): 12 to 153 s each on 8 vCPUs (AMD EPYC).", "search for a saddle point, with the learned potential OrbMol-v2, 2 runs (12 atoms): 141 to 351 s each on 4 vCPUs (AMD EPYC).", "PBE0-D3(BJ) saddle search and vibrations, in the DFT code (12 atoms): 295 s on 4 vCPUs (AMD EPYC)."]}